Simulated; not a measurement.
{"formula": "CH5O3P", "space_group": "P2_1/c", "property": "electric field gradients and quadrupole couplings", "method": {"name": "r²SCAN+rVV10", "program": "dft", "known_error": "In our tests on 74 crystals, 83 quadrupole couplings of various elements lay typically 10% from the measured ones, and within 25% four times in five, though small ones can be far off."}, "notes": ["The gradients are for atoms at rest. Vzz is the tensor's principal value of largest size. A coupling is the size of eQVzz/h, for the isotope's tabulated quadrupole moment Q (Stone, IAEA, INDC(NDS)-0833, 2021). A site's number counts its element's sites in the structure's order.", "Our tests had no ²H. Where water or a CH₃, NH₃ or NH₄ group turns, a measured coupling is an average, and can be far smaller.", "The remaining notes are on the crystal's structure and ground state.", "In a crystal of molecules, the gap in r²SCAN+rVV10 was typically 35 to 45% narrower than by G₀W₀ in our tests."], "caution": "The crystal's structure or ground state is in some doubt; see the notes after the results.", "values": {"sites": {"C1": {"Vzz_1e21_V_per_m2": 0.5, "asymmetry": 0.35}, "C2": {"Vzz_1e21_V_per_m2": 0.44, "asymmetry": 0.38}, "H1": {"Vzz_1e21_V_per_m2": 2.46, "asymmetry": 0.13, "isotope": "2H", "quadrupole_coupling_size_MHz": 0.17, "highest_NQR_line_MHz": 0.133}, "H2": {"Vzz_1e21_V_per_m2": 2.31, "asymmetry": 0.15, "isotope": "2H", "quadrupole_coupling_size_MHz": 0.16, "highest_NQR_line_MHz": 0.126}, "H3": {"Vzz_1e21_V_per_m2": 2.79, "asymmetry": 0.01, "isotope": "2H", "quadrupole_coupling_size_MHz": 0.192, "highest_NQR_line_MHz": 0.145}, "H4": {"Vzz_1e21_V_per_m2": 2.8, "asymmetry": 0.02, "isotope": "2H", "quadrupole_coupling_size_MHz": 0.193, "highest_NQR_line_MHz": 0.146}, "H5": {"Vzz_1e21_V_per_m2": 2.84, "asymmetry": 0.02, "isotope": "2H", "quadrupole_coupling_size_MHz": 0.196, "highest_NQR_line_MHz": 0.148}, "H6": {"Vzz_1e21_V_per_m2": 2.82, "asymmetry": 0.01, "isotope": "2H", "quadrupole_coupling_size_MHz": 0.195, "highest_NQR_line_MHz": 0.146}, "H7": {"Vzz_1e21_V_per_m2": 2.78, "asymmetry": 0.01, "isotope": "2H", "quadrupole_coupling_size_MHz": 0.192, "highest_NQR_line_MHz": 0.144}, "H8": {"Vzz_1e21_V_per_m2": 2.81, "asymmetry": 0.01, "isotope": "2H", "quadrupole_coupling_size_MHz": 0.194, "highest_NQR_line_MHz": 0.146}, "H9": {"Vzz_1e21_V_per_m2": 2.31, "asymmetry": 0.15, "isotope": "2H", "quadrupole_coupling_size_MHz": 0.16, "highest_NQR_line_MHz": 0.126}, "H10": {"Vzz_1e21_V_per_m2": 2.47, "asymmetry": 0.13, "isotope": "2H", "quadrupole_coupling_size_MHz": 0.171, "highest_NQR_line_MHz": 0.134}, "P1": {"Vzz_1e21_V_per_m2": -4.69, "asymmetry": 0.67}, "P2": {"Vzz_1e21_V_per_m2": -4.63, "asymmetry": 0.67}, "O1": {"Vzz_1e21_V_per_m2": 8.23, "asymmetry": 0.48, "Vzz_axis": "towards a neighbouring P", "isotope": "17O", "quadrupole_coupling_size_MHz": 5.09, "highest_NQR_line_MHz": 1.47}, "O2": {"Vzz_1e21_V_per_m2": 11.3, "asymmetry": 0.78, "Vzz_axis": "at 33° to the line to its nearest atom, an H", "isotope": "17O", "quadrupole_coupling_size_MHz": 7.0, "highest_NQR_line_MHz": 1.92}, "O3": {"Vzz_1e21_V_per_m2": 11.3, "asymmetry": 0.71, "Vzz_axis": "at 34° to the line to its nearest atom, an H", "isotope": "17O", "quadrupole_coupling_size_MHz": 7.02, "highest_NQR_line_MHz": 1.95}, "O4": {"Vzz_1e21_V_per_m2": 11.2, "asymmetry": 0.73, "Vzz_axis": "at 35° to the line to its nearest atom, an H", "isotope": "17O", "quadrupole_coupling_size_MHz": 6.95, "highest_NQR_line_MHz": 1.92}, "O5": {"Vzz_1e21_V_per_m2": 11.2, "asymmetry": 0.79, "Vzz_axis": "at 34° to the line to its nearest atom, an H", "isotope": "17O", "quadrupole_coupling_size_MHz": 6.94, "highest_NQR_line_MHz": 1.9}, "O6": {"Vzz_1e21_V_per_m2": 8.33, "asymmetry": 0.46, "Vzz_axis": "towards a neighbouring P", "isotope": "17O", "quadrupole_coupling_size_MHz": 5.16, "highest_NQR_line_MHz": 1.49}}}, "structure": {"cell": {"a": 14.275, "b": 5.397, "c": 10.218, "beta": 110.06}, "sites": [["C", "4e", 0.2019, 0.193, 0.4924], ["C", "4e", 0.2951, 0.7105, 0.2976], ["H", "4e", 0.0549, 0.5078, 0.1845], ["H", "4e", 0.0605, 0.6796, 0.5064], ["H", "4e", 0.1948, 0.0003, 0.4587], ["H", "4e", 0.2069, 0.2001, 0.6012], ["H", "4e", 0.2682, 0.276, 0.481], ["H", "4e", 0.2289, 0.8004, 0.2261], ["H", "4e", 0.2914, 0.7068, 0.4024], ["H", "4e", 0.3001, 0.5207, 0.2646], ["H", "4e", 0.4415, 0.1863, 0.45], ["H", "4e", 0.4451, 0.0176, 0.1327], ["P", "4e", 0.0935, 0.1407, 0.8952], ["P", "4e", 0.4046, 0.6281, 0.8045], ["O", "4e", 0.0002, 0.7606, 0.5973], ["O", "4e", 0.0966, 0.1287, 0.7442], ["O", "4e", 0.105, 0.631, 0.4515], ["O", "4e", 0.3968, 0.1443, 0.3515], ["O", "4e", 0.4005, 0.6142, 0.6501], ["O", "4e", 0.5029, 0.2552, 0.5999]], "relaxed_in": "r²SCAN+rVV10", "starting_structure": "a measured one from the Crystallography Open Database"}, "ground_state": {"method": "r²SCAN+rVV10", "program": "dft", "energy_above_hull_meV_per_atom": 0, "magnetic_order": "none"}, "notes_on_the_results": {"notes": ["By Löwdin's projections, O2's p orbital along the axis of Vzz holds 1.47 electrons, and the two across it 1.80 each on average; O3's p orbital along the axis of Vzz holds 1.47 electrons, and the two across it 1.81 each on average; O4's p orbital along the axis of Vzz holds 1.47 electrons, and the two across it 1.81 each on average. These counts move charge from anions to cations, so they compare only between sites with like neighbours, and to about 0.03 electron. In our tests such counts followed large changes of a gradient, but not always those of about 10%.", "The remaining notes are on the crystal's structure and ground state.", "The crystal's relaxation moved far from the starting structure.", "Its volume ends 10% smaller and its cell's b ends 6% shorter than in the measured structure from which it began. The calculation leaves out thermal and zero-point expansion."]}, "run_times": {"this_property": ["r²SCAN+rVV10 single point with electric field gradients (80 atoms, 60 k-points): 28 s on 16 vCPUs (Intel Xeon).", "r²SCAN+rVV10 single point (80 atoms, 60 k-points): 26 s on 16 vCPUs (AMD EPYC).", "Together these used 14 vCPU-minutes."]}}